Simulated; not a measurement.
{"formula": "CsBaAu3H6", "space_group": "R3", "property": "spin–orbit splittings at the band edges", "method": {"name": "r²SCAN with spin–orbit coupling", "program": "dft", "known_error": "In our tests on 11 semiconductors with no atom heavier than tellurium, r²SCAN's split-off energies were typically 5% under the measured ones (in Carrier and Wei, arXiv:cond-mat/0403409), while its gaps are usually too narrow, and its spin splittings have had only one test against measurement (Sakano et al., arXiv:1205.3005)."}, "notes": ["The bands, and so the gap, were made self-consistent with spin–orbit coupling, with no atom moved.", "Coordinates of k are in the reciprocal axes of the conventional cell.", "The remaining notes are on the crystal's structure and ground state.", "The gap in r²SCAN is typically 20 to 30% too narrow, by our tests.", "With spin–orbit coupling a gap in r²SCAN is usually too narrow, so it needn't be nearer the real one than the gap without."], "values": {"r²SCAN_gap_without_the_coupling_eV": 2.93, "r²SCAN_gap_with_the_coupling_eV": 2.74, "valence_top_at": "near k = (0, 0.01, 0.69)", "conduction_bottom_at": "near k = (0, 0, 1.41)", "valence_spin_splitting_meV": 160, "conduction_spin_splitting_meV": 20, "conduction_spin_splitting_coefficient_α_eV_Å": 0.27}, "structure": {"cell": {"a": 7.822, "c": 14.299}, "sites": [["Cs", "3a", 0, 0, 0], ["Ba", "3a", 0, 0, 0.4871], ["Au", "9b", 0.0726, 0.5547, 0.9351], ["H", "9b", 0.0445, 0.2812, 0.3643], ["H", "9b", 0.0649, 0.6661, 0.8389]], "relaxed_in": "r²SCAN", "starting_structure": "a calculated one from the Alexandria database"}, "ground_state": {"method": "r²SCAN", "program": "dft", "energy_above_hull_meV_per_atom": 48, "magnetic_order": "none"}, "notes_on_the_results": {"notes": ["Without the coupling, neither edge is a threefold level that lies clear of the other bands, so no split-off energy is given.", "Spins at the valence edge: the band's two branches lie 160 meV apart, with their spins along [0 0 1]. The edge is a valley away from the k-points at which time reversal makes them meet, so it has no linear coefficient. Of such points the band comes nearest to the edge at the zone-boundary point k = (0, 0, 1.5), 46 meV lower, near which its branches part by 2αk, with α of 0.29 eV Å along [0 0 1] and next to nothing across it.", "Spins at the conduction edge: the band's two branches lie 20 meV apart. The edge lies 0.038 Å⁻¹ from the zone-boundary point k = (0, 0, 1.5), where time reversal makes them meet, and 5.1 meV lower than the band there. Near that point they part by 2αk, with a linear coefficient α of 0.27 eV Å along [0 0 1] and 0.16 across it. The spins mix Rashba's pattern with a radial one. Their component along any one axis makes up at most 59% of their squared length, with each direction of k weighted by its splitting squared. Rashba's pattern makes up 40% of the spins' squared length, with the same weights."]}, "run_times": {"this_property": ["r²SCAN+SOC single point with band energies (11 atoms, 50 k-points, with a search for the band edges over many further k-points): 31 s on 16 vCPUs (Intel Xeon)."]}}